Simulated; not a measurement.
{"formula": "V3CoRh6", "space_group": "P2_1/m", "property": "orbital make-up of the electronic states", "method": {"name": "r²SCAN, with Löwdin's projections of the states", "program": "our DFT code", "known_error": "In our tests on 61 crystals, our DFT code and VASP agreed within 0.05 eV on a centre and 1 point on a share nine times in ten, but another choice of orbitals often changes a share by 10 to 60% of itself, and typically moves a centre by 0.1 eV, or by 0.3 for an early metal's d and 0.7 for a metal's p."}, "notes": ["Our DFT code projects the states on free atoms' orbitals, made orthogonal by Löwdin's method, and our own script averages over energy, so counts and shares are approximate.", "A shell's centre is the mean energy of the middle 80% of its filled states, over all its element's atoms, and its marks are the means around their 10% and 90% points. Its count includes its share of the bonds, so a formally empty shell has one too.", "Energies are from the Fermi level, and states are counted down to −12 eV, or −17 for V 3d. A shell may have gaps between its marks, so its centre is a mean and needn't be a level. Weight in a distant band can pull a mark far out, and the centre too.", "Densities of states are of both spins, and are converged to about 5%, except beside narrow peaks and in dips. Those at the Fermi level are averaged over about 0.1 eV, so beside a steep edge they take in its tail.", "The rest of the states lies in shells that aren't named, such as most elements' outer s, or in no orbital, as between the atoms. Most metals' empty p shells aren't projected on, so their neighbours' counts and shares take in part of that weight.", "The remaining notes are on the crystal's structure and ground state.", "r²SCAN puts the magnetic metals Cr, Fe and Co too low in energy beside many of their compounds, so one that has been made can seem unstable, most of all where that element is among its competing phases.", "r²SCAN can give a metal moments that are too large, or that the real one lacks, and can choose the wrong order."], "structure": {"cell": {"a": 7.124, "b": 4.253, "c": 9.326, "beta": 109.97}, "sites": [["V", "2e", 0.0897, 0.25, 0.2331], ["V", "2e", 0.2979, 0.25, 0.0257], ["V", "2e", 0.6866, 0.25, 0.6249], ["Co", "2e", 0.9051, 0.25, 0.4359], ["Rh", "2e", 0.0854, 0.25, 0.7229], ["Rh", "2e", 0.2875, 0.25, 0.5276], ["Rh", "2e", 0.4953, 0.25, 0.3284], ["Rh", "2e", 0.4977, 0.25, 0.8352], ["Rh", "2e", 0.7052, 0.25, 0.1358], ["Rh", "2e", 0.8926, 0.25, 0.9276]], "relaxed_in": "r²SCAN", "starting_structure": "a calculated one from the Alexandria database"}, "values": {"filled_shells": {"V 3d": {"electrons_per_atom": 3.8, "centre_eV": -2.21, "lower_mark_eV": -4.9, "upper_mark_eV": -0.4}, "Co 3d": {"electrons_per_atom": 7.7, "centre_eV": -2.68, "lower_mark_eV": -4.8, "upper_mark_eV": -0.7}, "Rh 4d": {"electrons_per_atom": 8.2, "centre_eV": -3.21, "lower_mark_eV": -5.3, "upper_mark_eV": -1.0}}, "states_at_the_fermi_level_per_eV_per_atom": 0.77, "mean_states_per_eV_per_atom_in_ranges_from_the_fermi_level": {"−1.5 to 0 eV": 1.08, "−0.3 to 0 eV": 0.78, "0 to 0.3 eV": 0.76, "0 to 1.5 eV": 1.15}, "shares_at_the_fermi_level_percent": {"Rh 4d": 43, "V 3d": 36, "Co 3d": 11, "the rest": 10}, "states_at_the_fermi_level_per_eV_per_atom_of_its_element": {"V 3d": 0.91, "Co 3d": 0.88, "Rh 4d": 0.55}}, "ground_state": {"method": "r²SCAN", "program": "our DFT code", "energy_above_hull_meV_per_atom": 37, "magnetic_order": "ferrimagnetic"}, "notes_on_the_results": {"notes": ["Within 1.5 eV of the Fermi level the density of states, per eV and atom and averaged over about 0.1 eV, is highest (1.54) at +0.90 eV. Within 1.5 eV of the Fermi level it is lowest (0.71) at +0.30 eV."]}, "run_times": {"this_property": ["Our DFT code, r²SCAN single point with density of states (20 atoms, 192 k-points, 1,280-point k-mesh for the density of states, spin-polarised): 19 min on 16 vCPUs (Intel Xeon)."]}}